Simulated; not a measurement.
{"formula": "HgMnIO6", "space_group": "C2", "property": "Bader charges", "method": {"name": "r²SCAN, with Bader's analysis of the density", "program": "our DFT code", "known_error": "In our tests on over 100 crystals, our DFT code's and VASP's mean charges of an element differed by 0.01 e in the median, and by about 0.3 e at most, in perchlorates, where our DFT code's match a calculation with all the electrons."}, "notes": ["A Bader charge is not an oxidation state: in a salt it's usually smaller, and in an alloy it also counts how the atoms share the space.", "Our own script averages the atoms' charges, and gives any maximum of the density on a bond between two like atoms of a non-metal or metalloid to those atoms.", "Electrons between the atoms, as in an electride, count as an atom's unless the density has a maximum there.", "The values leave out spin–orbit coupling.", "The remaining notes are on the crystal's structure and ground state.", "Without a U, r²SCAN can turn an insulating oxide or halide with moments into a metal.", "r²SCAN can give a metal moments that are too large, or that the real one lacks, and can choose the wrong order."], "caution": "The crystal's structure or ground state is in some doubt; see the notes after the results.", "structure": {"cell": {"a": 5.316, "b": 8.752, "c": 4.923, "beta": 89.39}, "sites": [["Hg", "2a", 0, 0, 0], ["Mn", "2b", 0, 0.3296, 0.5], ["I", "2b", 0, 0.6656, 0.5], ["O", "4c", 0.1212, 0.4983, 0.2862], ["O", "4c", 0.1607, 0.8048, 0.2725], ["O", "4c", 0.1934, 0.1771, 0.2985]], "relaxed_in": "r²SCAN", "starting_structure": "a calculated one from the Alexandria database"}, "values": {"mean_charges_e": {"Hg": 1.26, "Mn": 1.84, "I": 3.56, "O": -1.11}, "mean_basin_volumes_Å3": {"Hg": 18.3, "Mn": 7.9, "I": 8.7, "O": 13.3}}, "ground_state": {"method": "r²SCAN", "program": "our DFT code", "energy_above_hull_meV_per_atom": 87, "magnetic_order": "antiferromagnetic", "kind_of_order_is_decided_in_this_method": false}, "notes_on_the_results": {"notes": ["The remaining notes are on the crystal's structure and ground state.", "The magnetic order is undecided, since the lowest states are too close to rank with confidence."]}, "run_times": {"this_property": ["Our DFT code, r²SCAN single point with Bader charges (18 atoms, 576 k-points, spin-polarised): 1.7 min on 16 vCPUs (AMD EPYC)."]}}